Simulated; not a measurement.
{"formula": "SrFe2PN", "space_group": "Cmcm", "property": "band gap", "method": {"name": "HSE06, without phonons or spin–orbit coupling", "program": "dft", "known_error": "In our tests HSE06 left no gap in two magnets that are measured to have one of about 1 eV or more."}, "notes": ["The calculation keeps the crystal's symmetry, so it could miss a gap that needs orbitals or charges to order, or atoms to pair.", "The remaining notes are on the crystal's structure and ground state.", "r²SCAN can give a metal moments that are too large, or that the real one lacks, and can choose the wrong order.", "r²SCAN puts the magnetic metals Cr, Fe and Co too low in energy beside many of their compounds, so this crystal's energy above the hull may be too high."], "caution": "The crystal's structure or ground state is in some doubt; see the notes after the results.", "values": {"band_gap_eV": 0.0}, "structure": {"cell": {"a": 3.721, "b": 10.905, "c": 7.142}, "sites": [["Sr", "4c", 0, 0.4577, 0.25], ["Fe", "8f", 0, 0.1666, 0.0522], ["P", "4c", 0, 0.7317, 0.25], ["N", "4a", 0, 0, 0]], "relaxed_in": "r²SCAN", "starting_structure": "a calculated one from the Alexandria database"}, "ground_state": {"method": "r²SCAN", "program": "dft", "energy_above_hull_meV_per_atom": 45, "band_gap_eV": 0.0, "magnetic_order": "antiferromagnetic"}, "notes_on_the_results": {"notes": ["The bands touch, cross or nearly do, so any gap is under 0.05 eV.", "The band edges aren't followed once the gap has closed, so how far the bands overlap or have crossed is unknown.", "The remaining notes are on the crystal's structure and ground state.", "The ground state's bands, in r²SCAN, touch or overlap only slightly, and that functional can close a real gap."]}, "run_times": {"this_property": ["HSE06 single point with band energies, 2 runs (20 atoms, 48 k-points, bands at 3 k-points, spin-polarised): 79 s to 2.2 min each on 16 vCPUs (AMD EPYC).", "PBEsol+U single point, 2 runs (20 atoms, 8 k-points, spin-polarised): 9 to 16 s each on 4 vCPUs (AMD EPYC).", "PBEsol+U search for the lowest filling of the orbitals (20 atoms, 8 k-points, spin-polarised, light settings): 4.0 min on 4 vCPUs (AMD EPYC).", "Together these used 74 vCPU-minutes."]}}